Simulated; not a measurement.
{"formula": "CaIrO3", "space_group": "Cmcm", "property": "relaxed structure and ground state", "method": {"name": "optB88-vdW", "program": "VASP 6.6.1", "in_general": "The crystal is relaxed with density functional theory in VASP, a plane-wave PAW code, using optB88-vdW, a nonlocal van der Waals functional, with spin. DFT starts from a learned potential's guess (PET-MAD or PET-OMat) where that lies near the starting structure, and from the starting structure too where the guess goes far. A few collinear magnetic orders are tried wherever a moment survives, and the relaxation keeps the starting symmetry unless such an order lowers it. All this is at 0 K, for perfectly ordered crystals, without zero-point energy, spin–orbit coupling or a Hubbard U. VASP gives the energies, forces and stresses, and our own optimiser moves the atoms and the cell, with the stress corrected for the finite cutoff.", "caveats": ["The ground state's runs didn't search the filling of the open d or f shell, so a state of lower energy, perhaps with a gap, may have been missed."]}, "structure": {"cell": {"a": 3.196, "b": 9.795, "c": 7.319}, "sites": [["Ca", "4c", 0, 0.2487, 0.25], ["Ir", "4a", 0, 0, 0], ["O", "4c", 0, 0.9214, 0.25], ["O", "8f", 0, 0.3731, 0.5505]], "relaxed_in": "optB88-vdW", "starting_structure": "a measured one from the Crystallography Open Database", "before_relaxation": {"space_group": "Cmcm", "cell": {"a": 3.136, "b": 9.884, "c": 7.299}, "sites": [["Ca", "4c", 0, 0.2504, 0.25], ["Ir", "4a", 0, 0, 0], ["O", "4c", 0, 0.925, 0.25], ["O", "8f", 0, 0.3728, 0.5504]]}}, "values": {"volume_Å3_per_atom": 11.45, "density_g_per_cm3": 8.13, "formation_energy_eV_per_atom": -1.977, "band_gap_eV": 0.0, "magnetic_order": "antiferromagnetic", "net_spin_moment_μB_per_formula_unit": 0.0, "largest_atomic_spin_moment_μB": 0.32}, "measured": ["Measured at 293 K: a = 3.136 Å, b = 9.884 Å and c = 7.299 Å (Martin et al., American Mineralogist, 2007; COD 9010357). The relaxed volume is 1.3% larger. In the measured cell, the relaxed fractional coordinates put every atom within 0.04 Å of its measured place."], "notes_on_the_results": {"notes": ["Relaxed CaIrO₃: space group Cmcm, 10 atoms in the primitive cell, 11.45 Å³ per atom, 8.13 g/cm³", "Neighbours: Ca has 8 O (2 at 2.33, 4 at 2.47 and 2 at 2.51 Å) [1 more O at 3.21 Å]. Ir has 6 O (2 at 1.99 and 4 at 2.06 Å) [IrO₆ octahedron, angles 78 to 102°]. O1 has 2 Ir at 1.99 Å (134° apart) and 2 Ca at 2.33 Å. O2 has 2 Ir at 2.06 Å (102° apart) and 3 Ca (2 at 2.47 and 1 at 2.51 Å). The shortest Ca–Ir distance is 3.05 Å, Ca–Ca 3.20 Å and Ir–Ir 3.20 Å.", "Formation energy: −1.977 eV per atom, from fcc Ca (space group Fm-3m), fcc Ir (space group Fm-3m) and O₂ molecules.", "Magnetism: undecided, since the lowest states are too close to rank with confidence. One has a net moment of 0.5 μB per formula unit, and the results here are for another, which is antiferromagnetic, with no net moment. Spins are parallel out to 3.20 Å, and opposed in half of the Ir–Ir pairs at 3.66 Å and in half at 4.86 Å. The spins form (001) layers 3.7 Å apart, two up and two down. The moments within atomic spheres, whose radii are about 0.4 of each atom's shortest bond and so grow with it, are Ir ±0.32; O1 ±0.11 and 0.00; O2 ±0.07 μB.", "This is the lowest state found from ten collinear starts. On the structure relaxed from parallel spins, rougher runs with fewer k-points give the states these energies in meV per Ir, by the share of Ir–Ir pairs that are opposed: half at 3.66 Å and all at 5.15 Å, −3.6; this order (half at 3.66 Å and none at 5.15 Å), −1.2; parallel (0.2 μB on Ir), 0; all at 3.66 Å and none at 5.15 Å, +0.2. With each relaxed and with the full k-points, this state lies 6.4 meV per Ir below parallel spins. The order that is lowest in the list ends 0.3 meV per Ir above this one. The list leaves out further states, from +1.0 up.", "Band gap (optB88-vdW): none, so it is a metal. The density of states at the Fermi level, averaged over about 0.1 eV, is 0.41 per eV per atom."]}, "run_times": {"this_calculation": ["VASP, optB88-vdW single point, 10 runs (10 atoms): from 52 s (120 k-points, light settings) to 14 min (40 k-points, spin-polarised, light settings) on 16 vCPUs (AMD EPYC), summing to 28 min.", "VASP, optB88-vdW single point, 10 runs (20 atoms, spin-polarised): from 1.8 min (54 k-points, light settings) to 6.4 min (216 k-points) on 32 vCPUs, summing to 36 min.", "The learned potential PET-OMat, finite-difference Hessian to precondition DFT's relaxation, 6 runs: from 9 s to 13 s (both of those: 10 atoms) on 4 vCPUs (Intel Xeon), summing to 60 s.", "VASP, optB88-vdW relaxation, 4 runs (10 atoms, spin-polarised): from 6.0 min (432 k-points, 3 steps) to 9.8 min (162 k-points, 5 steps) on 16 vCPUs (AMD EPYC), summing to 32 min.", "VASP, optB88-vdW relaxation, 2 runs (20 atoms, 80 k-points, spin-polarised, 3 steps): 7.6 to 9.0 min each on 32 vCPUs (AMD EPYC).", "VASP, optB88-vdW single point with band energies (20 atoms, 216 k-points, bands at 130 k-points, spin-polarised): 11 min on 32 vCPUs (AMD EPYC).", "Together these used 50 vCPU-hours."]}}